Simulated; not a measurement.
{"film": "amorphous In–Ga–Zn oxide (In:Ga:Zn = 2:3:1)", "defect": "one H in an oxygen vacancy", "series": "Single H atoms in oxygen vacancies in amorphous In–Ga–Zn oxide (In:Ga:Zn = 2:3:1), from site to site", "method": "Plane-wave PAW DFT in our DFT code, at the one k-point (¼, ¼, ¼) and at the film's own fixed lattice. r²SCAN found the structures, with the middle of a smooth cutoff at 330 eV in the searches and then at 540 eV. HSE06, DD-PBE0 and HISS are single points at those structures, at 510 eV. DD-PBE0 has 1/ε∞ = 0.282 of exact exchange, by the film's calculated ε∞, and HISS is a double range-separated hybrid. An even number of electrons was relaxed without spin, and then tested for a lower magnetic state in r²SCAN, but in the hybrids only at saddles with a narrow gap. \"HSE06, relaxed\" is no single point, but has each structure converged again in HSE06. At each charge DFT relaxed starting structures about the site, and for a full shell that stayed there a learned potential proposed more. The lowest form at the site was taken, which needn't be the lowest in the cell. Where hops were searched, it then settled, step by step, into any lower minimum that it reaches with its electrons kept, either over less than 0.2 eV or, if that minimum is no hop away, by a way no higher than its lowest hop. Values are for the settled form unless they say otherwise. Only forms with the H on metal were searched, and a hydroxyl beside trapped electrons may lie lower. Further electrons count as the defect's if a metal within 4.2 Å of the H has a good share of them, so their trap may be a new bond beside it. Some starts at −1 moved metals or an O by 1 to 3 Å to make room for one, and how fast such a form arises is unknown. The learned potential followed up only the first round of those starts, and only where that gave a new or lower form. A formation energy has the Fermi level at the conduction edge, counts O from ½O₂ and H from ½H₂ at rest, and has Kumagai and Oba's correction for a charge's images. A level (q/q′) is the Fermi level at which those charges tie. Levels are counted from the same method's conduction edge in the perfect cell, with its atoms at rest, so a negative one is in the gap and a positive one in the band. That edge is at Γ, from a 2×2×2 mesh. Electrons that spread over more than a quarter of the atoms are the band's, and give no value. Atoms' shares and charges, lengths and harmonic wavenumbers are r²SCAN's. A free energy adds the ideal gas and three modes for each atom that comes or goes, and no other change in the film's vibrations or edges. To see whether the glass itself had relaxed, each full shell's form was undone, with any missing O put back in the best of up to 25 holes. A form one hop away wasn't, and may include such a gain. It's the end of one of the lowest few hops, and others may end lower. In, Ga and Zn count as bonded to O within 2.65, 2.35 and 2.5 Å, and to H within 2.45, 2.2 and 2.25. A bond to O is broken or made if it passes that by 0.15 Å on both sides. Coordinates are in Å from the O, the vacant site, the H or the middle of two H.", "film's_making": "The film is modelled by 8 cubic, periodic and stoichiometric cells of 174 atoms, with no surface and no hydrogen of their own. A learned potential cooled each from a melt, at 10 K/ps from 1,900 to 700 K, at no pressure. r²SCAN relaxed the cells to zero pressure, though a cube keeps a shear stress of about 1 GPa, and aged them: it put a vacancy (neutral, and +2) or a proton at each O, or a hydride beside each metal atom, relaxed, undid that and relaxed again, and kept any form that was over 0.04 eV lower with no O–O or metal–metal bond. A wider search can still find lower ones. A sputtered or ALD film isn't made so, and its structure may differ.", "known_errors": "At 34 sites r²SCAN's search was repeated with twice the effort and another seed. Of their 60 forms, 49 kept their energy within 0.05 eV. Seven came out lower, by up to 0.4 eV (about 30% of r²SCAN's gap), and four higher, by up to 0.75. Forms in five compositions were relaxed again in cells eight times as large, in r²SCAN at the lower cutoff and with no new search. Some bare vacancies then gave their electrons to the band, and fell by 0.4 to 1.5 eV (30% of r²SCAN's gap or more), so the small cell can hold forms that a film wouldn't. They were all three neutral ones whose filled level lay within 0.3 eV of the conduction edge, three of 13 from there to 0.7, and seven of nine at +1 within 0.6, but none of 13 deeper forms. With electrons kept at the defect, 39 levels moved by 0.05 eV (root mean square; 4% of that gap), and 81 formation energies by 0.06, but 20 others, in which more than five atoms move over 0.5 Å, by 0.18 (15%). At the same structures, 16 r²SCAN levels differed in VASP by 0.04 eV, and 40 formation energies by 0.07 (root mean squares; 3 and 5% of the gap). From each method's conduction edge, 29 levels lay on average 0.57 eV higher in r²SCAN than in the RPA with G₀W₀'s edge, and 0.40 higher in HSE06 (19 and 14% of G₀W₀'s gap). DD-PBE0's and HISS's differed from the RPA's by 2 and 5% of it (root mean squares), though their gaps are 17% wider. Those tests were made before starts that rearrange the film were added at −1. With about twice the starts, that form's energy then stayed within 0.05 eV at 11 of 16 sites, fell at two, by up to 0.7 eV (about half of r²SCAN's gap), and rose at three, by up to 0.5. In cells eight times as large, 20 forms with two electrons trapped beside one H were relaxed again too. Five of the nine whose filled level lay over r²SCAN's conduction edge or within 0.3 eV of it gave them to the band, but none of 11 deeper ones. With their electrons kept, their levels moved by 0.05 eV (root mean square; 3% of r²SCAN's gap). ", "lab_check": "We found no measured thermodynamic level or formation energy of this defect in an amorphous film, so those and their trends with composition are unchecked. In crystalline ZnO, r²SCAN makes H on an O site a shallow donor, as is observed. Five of hydrogen's harmonic wavenumbers in crystalline ZnO and In₂O₃ were 5.3% from measured ones in r²SCAN (root mean square, with the stretches' anharmonicity taken out), which just misses our bar of 5%. This defect's two were 8% low and 5% high. HSE06's gap of amorphous InGaZnO₄ is 21% under measured ones, and DD-PBE0's and HISS's are 8 to 9% over.", "cell": {"atoms": "In24 Ga36 Zn12 O102", "side_Å": 12.95, "film's_density_g/cm³": 5.81}, "site": "cell 3, site 127 (InGa2Zn), an O that was chosen at random, apart from its cell's others", "that_O_in_the_perfect_film": {"its_metals_(and_how_many_O_each_has)": "Ga at 1.88 Å (4 O), Ga at 2.02 Å (5 O), Zn at 2.12 Å (4 O), In at 2.22 Å (6 O)", "Bader_charge_e": -1.31, "electron's_potential_energy_over_the_mean_at_O_eV": -0.38, "atoms_within_3.5_Å_xyz": "O 0.00 0.00 0.00; Ga -1.67 -0.01 -0.87; Ga 0.04 1.75 1.01; Zn -0.56 -0.99 1.79; In 1.38 -1.21 -1.25; O -0.28 0.77 2.55; O -1.41 2.35 -0.10; O -2.77 0.27 0.64; O 0.28 -2.87 -0.48; O 1.68 2.51 0.38; O 2.51 0.52 -1.70; O 0.01 -1.09 -2.90; O -2.52 -1.61 -1.13; O -1.97 1.04 -2.39; O 0.82 -2.25 2.32; O 0.47 2.25 -2.45; Ga 2.01 2.29 -1.48; O 2.72 -2.03 0.17"}, "cell's_gap_eV": {"r²SCAN": 1.6, "HSE06": 2.73, "DD-PBE0": 3.75, "HISS": 3.66, "HSE06, relaxed": 2.84}, "calculated_static_permittivity_in_the_correction": 12.9, "charges": [{"charge": "+1", "starting_structures": "28", "hydrogen_is": "H on metal", "hydrogen": [{"nearest_O_Å": 2.557, "its_metals": "Ga at 1.66 Å (4 O), In at 2.38 Å (5 O)", "Bader_charge_e": -0.48}], "from_the_chosen_site_Å": 0.61, "film's_change": {"furthest_move": "O by 1.28 Å", "move_over_0.5_Å": "6 O and 2 Ga", "bonds_broken": "3 In–O and 3 Ga–O", "bonds_made": "4 Ga–O and 1 Zn–O"}, "atoms_within_3.5_Å_xyz": "H 0.00 0.00 0.00; Ga -0.46 1.35 0.85; In 0.99 -1.55 -1.50; Zn -1.24 -1.37 1.54; O -0.85 0.36 2.39; O 1.17 2.29 0.20; O -2.52 -1.05 0.09; O -2.06 1.82 -0.20; O 2.09 0.22 -1.86; O -0.66 -1.06 -2.61; Ga -2.25 -0.77 -1.69; Ga 1.51 1.98 -1.64; O -0.07 1.87 -2.55; O -0.25 -3.11 -0.66; O 0.28 -2.45 2.07; O 2.27 -2.40 -0.04", "H's_wavenumbers_cm⁻¹": [1501, 835, 699], "formation_energy_eV": {"r²SCAN": 3.35, "HSE06": 3.33, "DD-PBE0": 3.76, "HISS": 3.79, "HSE06, relaxed": 3.41}, "of_which_the_images'_correction_in_r²SCAN_eV": 0.07, "to_add_for_a_free_energy_eV": {"note": "Those two gases can't be in equilibrium together. In H₂, water sets a far lower potential for O, which wasn't calculated."}}, {"charge": "0", "starting_structures": "9, of which 7 gave electrons to the conduction band and 1 trapped their charge elsewhere in the film", "hydrogen_is": "H on metal", "hydrogen": [{"nearest_O_Å": 2.658, "its_metals": "Ga at 1.62 Å (3 O), In at 2.17 Å (5 O)", "Bader_charge_e": -0.48}], "trapped_electrons": {"of_the_highest_filled_level": "Ga with 3 O has 25% (and gains 0.45 e), Zn with 5 O has 8% (and gains 0.11 e)", "closest_of_those_metals": "Ga–Zn at 2.66 Å, against 4.68 in the perfect film"}, "from_the_chosen_site_Å": 0.41, "film's_change": {"furthest_move": "Ga by 2.28 Å", "move_over_0.5_Å": "1 Ga, 1 In, 4 O and 3 Zn", "bonds_broken": "2 Ga–O and 2 Zn–O", "bonds_made": "2 In–O, 1 Ga–O and 2 Zn–O"}, "trapped_electrons'_Kohn–Sham_level_eV": {"r²SCAN": 0.16, "HSE06": -0.23, "DD-PBE0": -1.08, "HISS": -0.69, "HSE06, relaxed": -0.51}, "formation_energy_eV": {"r²SCAN": 7.46, "HSE06": 7.52, "DD-PBE0": 7.62, "HISS": 8.1, "HSE06, relaxed": 7.54}}, {"charge": "−1", "starting_structures": "68, of which 36 gave electrons to the conduction band, 4 went to another place or bonding and 2 trapped their charge elsewhere in the film", "hydrogen_is": "H on metal", "hydrogen": [{"nearest_O_Å": 2.45, "its_metals": "Ga at 1.61 Å (4 O), In at 2.14 Å (4 O)", "Bader_charge_e": -0.45}], "trapped_electrons": {"of_the_highest_filled_level": "Ga with 3 O has 24% (and gains 0.71 e), In with 4 O has 13% (and gains 0.48 e)", "closest_of_those_metals": "Ga–In at 2.60 Å, against 3.30 in the perfect film"}, "from_the_chosen_site_Å": 1.38, "film's_change": {"furthest_move": "Zn by 0.77 Å", "move_over_0.5_Å": "2 Zn, 1 In and 2 O", "bonds_broken": "2 In–O", "bonds_made": "1 Ga–O and 1 Zn–O"}, "atoms_within_3.5_Å_xyz": "H 0.00 0.00 0.00; Ga -0.88 1.30 0.35; In -0.13 -1.34 -1.66; O -1.64 0.36 1.78; O 0.62 2.35 -0.46; O 1.38 0.08 -2.33; Zn -1.87 -1.49 1.70; O 1.50 -2.44 -0.65; O -2.38 1.64 -0.80; O 2.07 -0.85 2.08; Ga 0.94 1.89 -2.25; O -0.30 -2.63 1.61; Ga -2.66 -0.77 -1.83; Zn 2.94 -1.51 0.40; O -1.38 2.97 1.19", "H's_wavenumbers_cm⁻¹": [1701, 845, 733], "trapped_electrons'_Kohn–Sham_level_eV": {"r²SCAN": -0.14, "HSE06": -0.7, "DD-PBE0": -1.59, "HISS": -1.25, "HSE06, relaxed": -0.88}, "formation_energy_eV": {"r²SCAN": 5.49, "HSE06": 5.13, "DD-PBE0": 4.76, "HISS": 5.13, "HSE06, relaxed": 5.05}, "of_which_the_images'_correction_in_r²SCAN_eV": 0.09, "to_add_for_a_free_energy_eV": {"for its H, against 0.05 bar of H₂": {"100 °C": 0.32}, "note": "Those two gases can't be in equilibrium together. In H₂, water sets a far lower potential for O, which wasn't calculated."}}], "level_(+1/−1)_from_the_conduction_edge_eV": {"r²SCAN": 1.07, "HSE06": 0.9, "DD-PBE0": 0.5, "HISS": 0.67, "HSE06, relaxed": 0.82}, "stable_charge_at_the_conduction_edge,_before_any_hop": {"r²SCAN": "+1", "HSE06": "+1", "DD-PBE0": "+1", "HISS": "+1", "HSE06, relaxed": "+1"}, "those_methods_agree_on_it": true, "formation_energy_of_this_site's_vacancy_with_no_H,_before_any_settling_elsewhere,_by_charge_eV": {"+2": {"r²SCAN": 3.55, "HSE06": 3.65, "DD-PBE0": 4.52, "HISS": 4.49, "HSE06, relaxed": 3.81}, "0": {"r²SCAN": 4.39, "HSE06": 4.11, "DD-PBE0": 4.17, "HISS": 4.47, "HSE06, relaxed": 4.12}}, "energy_of_filling_it_from_H₂,_for_each_H,_with_electrons_at_the_conduction_edge_eV": {"from charge 0 to +1": {"r²SCAN": -1.04, "HSE06": -0.78, "DD-PBE0": -0.41, "HISS": -0.68, "HSE06, relaxed": -0.71}, "from charge +2 to +1": {"r²SCAN": -0.2, "HSE06": -0.32, "DD-PBE0": -0.76, "HISS": -0.7, "HSE06, relaxed": -0.4}}, "notes": ["At charge +1, the film doesn't go back once the defect is undone, but in r²SCAN stays 0.31 eV over where it began.", "At charge 0, in r²SCAN, HSE06 and relaxed HSE06, the highest filled level lies over the conduction edge or within 0.6 eV of it, so in a larger cell the band may take its electrons.", "At charge 0, the form given is a separate and much higher structure, and not the lowest charge's form with one electron fewer, so no level is taken from it.", "At charge −1, in r²SCAN, the highest filled level lies over the conduction edge or within 0.3 eV of it, so in a larger cell the band may take its electrons."], "note_on_the_runs": "A run of rough relaxations has up to four, with the time of all and the steps of the longest.", "run_times": ["rough r²SCAN relaxations of a search, in our DFT code, 19 runs (174 atoms): 38 to 501 s each on 8 vCPUs (AMD EPYC).", "relaxations with a learned potential, and not DFT, 2 runs (174 atoms): 4 to 7 s each on one shared H100.", "rough r²SCAN relaxations of a search, in our DFT code, 32 runs (174 atoms): 152 to 4,301 s each on 4 vCPUs (AMD EPYC, Intel Xeon).", "r²SCAN relaxation and single point, in our DFT code, 5 runs (174 atoms): 216 to 540 s each on 8 vCPUs (AMD EPYC, Intel Xeon).", "single points in HSE06, DD-PBE0, HISS, with the search for lower states, in our DFT code (174 atoms): 877 s on 16 vCPUs (AMD EPYC).", "HSE06 relaxation and single point, in our DFT code (174 atoms): 455 s on 16 vCPUs (AMD EPYC).", "r²SCAN force constants by finite differences, in our DFT code, 3 runs (174 atoms): 174 to 363 s each on 8 vCPUs (AMD EPYC, Intel Xeon).", "single points in HSE06, DD-PBE0, HISS, with the search for lower states, in our DFT code, 3 runs (174 atoms): 42 to 119 s each on one H100.", "HSE06 relaxation and single point, in our DFT code, 3 runs (174 atoms): 25 to 57 s each on one H100.", "the molecule O₂ in each method, in our DFT code (2 atoms): 42 s on one H200.", "the molecule H₂ in each method, in our DFT code (2 atoms): 59 s on one H200.", "single points in r²SCAN, HSE06, DD-PBE0, HISS, with the search for lower states, in our DFT code (174 atoms): 139 s on one H100.", "single points in HSE06, with the search for lower states, in our DFT code (174 atoms): 41 s on one H100."]}